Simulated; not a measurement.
{"formula": "Rb4AtBr3", "space_group": "Cmmm", "property": "effective masses", "method": {"name": "r²SCAN+rVV10 without spin–orbit coupling or phonons, as the bare bands' conductivity masses, averaged over each edge's carriers at 300 K", "program": "The DFT code and BoltzTraP2 26.3.1", "known_error": "Without spin–orbit coupling, masses in compounds of Tl, Pb, Bi, Po or At can be far off, and in our tests on two lead chalcogenides were about four times the measured ones or more."}, "notes": ["A carrier's mass is the harmonic mean over directions.", "The distance to the next band is the least at one k-point, among the states within 0.1 eV of the edge.", "Spin–orbit coupling on its heavy atoms can change the masses markedly.", "Values are capped at 50 mₑ. A heavier mass is only rough, and the interpolation's noise can make it far too light.", "The remaining notes are on the crystal's structure and ground state.", "Nearly all the compounds of At from which the hull is built are copies of like elements' compounds, so a missing competing phase is likelier than usual.", "Spin–orbit coupling, left out unless a result names it, is strong in At. In our r²SCAN tests it raised four astatides' formation energies by 0.2 eV per At atom, lowered KAtF₄'s by as much, and narrowed the astatides' gaps by up to 0.9 eV.", "The gap in r²SCAN+rVV10 is typically 20 to 30% too narrow, by our tests.", "With spin–orbit coupling a gap in r²SCAN+rVV10 is usually too narrow, so it needn't be nearer the real one than the gap without."], "values": {"electron_mass_mₑ": 0.36, "electron_masses_by_direction_mₑ": {"along a": 0.35, "along c": 0.36, "along b": 0.36}, "electron_density_of_states_mass_mₑ": 0.35, "effective_density_of_conduction_states_at_300_K_per_cm3": 5.2e+18, "conduction_bottom_at": "Γ", "distance_to_the_next_conduction_band_eV": 1.07, "hole_mass_mₑ": 2.3, "hole_masses_by_direction_mₑ": {"along c": 0.77, "along a": 40, "along b": "over 50"}, "hole_density_of_states_mass_mₑ": 4.8, "effective_density_of_valence_states_at_300_K_per_cm3": 2.7e+20, "valence_top_at": "Γ", "distance_to_the_next_valence_band_eV": 0.17}, "structure": {"cell": {"a": 9.919, "b": 14.025, "c": 4.956}, "sites": [["Rb", "4g", 0.2336, 0, 0], ["Rb", "4j", 0, 0.2422, 0.5], ["At", "2c", 0.5, 0, 0.5], ["Br", "2d", 0, 0, 0.5], ["Br", "4e", 0.25, 0.25, 0]], "relaxed_in": "r²SCAN+rVV10", "starting_structure": "a guess, made by putting other elements into another crystal's structure, with its cell estimated from like compounds, by learned potentials and a fit to DFT's volumes"}, "ground_state": {"method": "r²SCAN+rVV10", "program": "dft", "energy_above_hull_meV_per_atom": 17, "magnetic_order": "none"}, "notes_on_the_results": {"notes": ["Holes, whose edge lies at Γ: 0.77 mₑ along c, 40.3 along a and 140 along b, with a harmonic mean of 2.26. Their density-of-states mass, with all bands and valleys, is 4.84 mₑ. At the edge's own wavevector, the next band lies 0.26 eV lower. Among the states within 0.1 eV of the edge, that vertical distance falls to about 0.17 eV."]}, "run_times": {"this_property": ["r²SCAN+rVV10 single point with band energies, 2 runs (8 atoms, 32 k-points): 34 s (bands at 33 k-points) and 34 s (bands at 47 k-points) on 4 vCPUs (Intel Xeon).", "r²SCAN+rVV10 single point with band energies, 4 runs (8 atoms, 32 k-points): from 14 s (bands at 121 k-points) to 45 s (bands at 320 k-points) on 16 vCPUs (Intel Xeon), summing to 1.9 min.", "BoltzTraP2, band interpolation and Boltzmann transport (8 atoms, 4 bands, 422 irreducible k-points): 10 s on 4 vCPUs (AMD EPYC).", "Together these used 35 vCPU-minutes."]}}